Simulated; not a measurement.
{"formula": "Se2O3F2", "space_group": "P-1", "property": "spin–orbit splittings at the band edges", "method": {"name": "r²SCAN with spin–orbit coupling", "program": "dft", "known_error": "In our tests on 11 semiconductors with no atom heavier than tellurium, r²SCAN's split-off energies were typically 5% under the measured ones (in Carrier and Wei, arXiv:cond-mat/0403409), while its gaps are usually too narrow, and its spin splittings have had only one test against measurement (Sakano et al., arXiv:1205.3005)."}, "notes": ["The bands, and so the gap, were made self-consistent with spin–orbit coupling, with no atom moved.", "The crystal has an inversion, which with time reversal keeps every level twofold, so no band's spins are split.", "Coordinates of k are in the reciprocal axes of the conventional cell.", "The remaining notes are on the crystal's structure and ground state.", "In a crystal of molecules, the gap in r²SCAN+rVV10 was typically 35 to 45% narrower than by G₀W₀ in our tests."], "structure": {"cell": {"a": 5.115, "b": 6.32, "c": 6.883, "alpha": 100.21, "beta": 112.59, "gamma": 89.96}, "sites": [["Se", "2i", 0.0268, 0.3776, 0.1992], ["Se", "2i", 0.3768, 0.9742, 0.7422], ["O", "2i", 0.0386, 0.8564, 0.6977], ["O", "2i", 0.1722, 0.6903, 0.0526], ["O", "2i", 0.389, 0.1579, 0.0958], ["F", "2i", 0.2035, 0.4612, 0.7086], ["F", "2i", 0.3785, 0.8107, 0.5032]], "relaxed_in": "r²SCAN+rVV10", "starting_structure": "a guess, made by putting other elements into another crystal's structure, and relaxing or resizing it with learned potentials"}, "values": {"r²SCAN_gap_without_the_coupling_eV": 4.14, "r²SCAN_gap_with_the_coupling_eV": 4.13, "valence_top_at": "near k = (0.08, −0.08, 0)", "conduction_bottom_at": "near k = (0.4, 0.29, −0.42)", "valence_spin_splitting_meV": 0, "valence_spin_splitting_coefficient_α_eV_Å": 0, "conduction_spin_splitting_meV": 0, "conduction_spin_splitting_coefficient_α_eV_Å": 0}, "ground_state": {"method": "r²SCAN+rVV10", "program": "dft", "energy_above_hull_meV_per_atom": 20, "magnetic_order": "none"}, "notes_on_the_results": {"notes": ["Without the coupling, neither edge is a threefold level that lies clear of the other bands, so no split-off energy is given."]}, "run_times": {"this_property": ["r²SCAN single point (14 atoms, 48 k-points): 9 s on 4 vCPUs (Intel Xeon).", "r²SCAN single point (14 atoms, 180 k-points): 8 s on 16 vCPUs (Intel Xeon).", "r²SCAN single point with band energies, 2 runs (14 atoms, 48 k-points): 8 s (bands at 61 k-points) and 11 s (bands at 179 k-points) on 16 vCPUs (Intel Xeon).", "r²SCAN+SOC single point with band energies (14 atoms, 48 k-points, with a search for the band edges over many further k-points): 29 s on 16 vCPUs (Intel Xeon).", "Together these used 16 vCPU-minutes."]}}